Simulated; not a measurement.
{"formula": "LiV2F6", "space_group": "P4_2/mnm", "property": "band gap", "method": {"name": "HSE06, without phonons or spin–orbit coupling", "program": "dft", "known_error": "In our tests HSE06 and r²SCAN disagreed on which magnets are half-metals, as on Co₂MnSi and Co₂FeSi, and we have no test of one spin's gap against measurement."}, "notes": ["HSE06 exaggerates a metal's splitting of the spins, and can make a half-metal of one that really has no such gap, or no moments.", "The calculation keeps the crystal's symmetry, so it could miss a gap that needs orbitals or charges to order, or atoms to pair.", "The remaining notes are on the crystal's structure and ground state.", "r²SCAN+U can choose the wrong magnetic order, or give one to a crystal that really has none."], "caution": "The crystal's structure or ground state is in some doubt; see the notes after the results.", "structure": {"cell": {"a": 4.669, "c": 9.267}, "sites": [["Li", "2a", 0, 0, 0], ["V", "4e", 0, 0, 0.3327], ["F", "4f", 0.3045, 0.3045, 0], ["F", "8j", 0.3011, 0.3011, 0.3316]], "relaxed_in": "r²SCAN+U (U = 1 eV on V)", "starting_structure": "a calculated one from the Materials Project"}, "values": {"band_gap_eV": 0.0, "gap_of_one_spin_eV": 9.59, "sizes_of_the_largest_moments_within_atomic_spheres_μB": {"V": 1.92}}, "ground_state": {"method": "r²SCAN+U", "program": "dft", "energy_above_hull_meV_per_atom": 0, "band_gap_eV": 0.0, "magnetic_order": "ferromagnetic"}, "notes_on_the_results": {"notes": ["The bands touch, cross or nearly do, so any gap is under 0.05 eV.", "The band edges aren't followed once the gap has closed, so how far the bands overlap or have crossed is unknown.", "It is a half-metal in HSE06: the minority spin has a gap of 9.59 eV, with the Fermi level about 6.1 eV above the gap's lower edge.", "In r²SCAN+U it is a half-metal too.", "The remaining notes are on the crystal's structure and ground state.", "The crystal comes out as a metal with its U, which suits insulators: a U favours moments, and an order of charges or orbitals that would open a gap can be missed."]}, "run_times": {"this_property": ["HSE06 single point with band energies, 2 runs (18 atoms, 64 k-points, bands at 6 k-points, spin-polarised): 4.8 to 14 min each on 16 vCPUs (AMD EPYC).", "PBEsol+U single point, 2 runs (18 atoms, 18 k-points, spin-polarised): 7 to 18 s each on 4 vCPUs (AMD EPYC).", "PBEsol+U search for the lowest filling of the orbitals (18 atoms, 18 k-points, spin-polarised, light settings): 2.6 min on 4 vCPUs (AMD EPYC).", "Together these used 5.3 vCPU-hours."]}}